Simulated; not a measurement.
{"formula": "CuB2O4", "space_group": "I-42d", "property": "the electronic and static permittivities, Born charges and optical vibrations at Γ", "method": {"name": "the dielectric response, starting from the crystal as relaxed in PBEsol", "program": "our DFT code", "run_in": "PBEsol", "as_run": ["Our DFT code calculated the response to a field and the vibrations at Γ by perturbation theory in PBEsol, for the relaxed crystal, in its magnetic order and averaged over that order's domains."], "by_quantity": ["birefringence: PBEsol, of the electrons alone, at long wavelengths; in size", "refractive index: PBEsol, of the electrons alone, at long wavelengths"], "in_general": "Perturbation theory gives the electronic permittivity and, except in most magnets, the Born charges. Where it can't take the ground state's functional, another stands in. Harmonic vibrations give the ions' part. Against measurements, r²SCAN's electronic permittivity was typically 5% off (HSE06's 2%), at worst 31% high or 66% low, and the top frequency 3%. Across 120 crystals, r²SCAN's static permittivity was typically 4% off below 20, and 21% above. Our DFT code gives the electrons' response and force constants. A repeat uses VASP. Our own scripts take slopes where runs give only forces or Berry phases, impose symmetry and sum rules, find the modes, and apply Gonze and Lee's formulas.", "caveats": ["In our tests r²SCAN's ε∞ was 7% above measurement in GaAs, but 29% in Cu₂O, whose band edge has d states."]}, "notes": ["Our DFT code calculated the response to a field and the vibrations at Γ by perturbation theory in PBEsol, for the relaxed crystal, in its magnetic order and averaged over that order's domains."], "caution": "Some of these results are doubtful; see the notes after them.", "structure": {"cell": {"a": 11.483, "c": 5.621}, "sites": [["Cu", "4a", 0, 0, 0], ["Cu", "8d", 0.418, 0.25, 0.125], ["B", "8d", 0.9995, 0.25, 0.125], ["B", "16e", 0.1475, 0.6849, 0.4474], ["O", "8d", 0.253, 0.25, 0.125], ["O", "8d", 0.5833, 0.25, 0.125], ["O", "16e", 0.07, 0.6584, 0.2438], ["O", "16e", 0.0738, 0.1878, 0.2986]], "relaxed_in": "PBEsol", "starting_structure": "a measured one from the Crystallography Open Database"}, "values": {"electronic_permittivity": 5.23, "static_permittivity": 7.9, "refractive_index": 2.287, "birefringence": 0.223, "lowest_optical_vibration_at_Γ_in_cm⁻¹": 106, "highest_vibration_at_Γ_without_the_longitudinal_shift_in_cm⁻¹": 1167, "highest_vibration_at_Γ_with_the_longitudinal_shift_in_cm⁻¹": 1167}, "notes_on_the_results": {"notes": ["Electronic permittivity ε∞, with the ions held: 5.57 in the plane of a and b and 4.56 along c, with a mean of 5.23. Well below the gap and above the vibrations, the mean gives a refractive index of 2.287, and the birefringence is 0.223, with the lower index for a field along c. In PBEsol, whose gaps are usually too narrow, the least direct gap is only 0.69 eV, so the index and the figures that follow from it may be too large. In our tests r²SCAN's ε∞ was 7% above measurement in GaAs, but 29% in Cu₂O, whose band edge has d states.", "Born charges in e, as means over directions, with their range over an element's sites: Cu +1.80 to +1.81, B +2.43 to +2.49, O −1.73 to −1.61.", "Static permittivity, with the ions free and the cell held: 8.12 in the plane of a and b and 7.42 along c, with a mean of 7.89. Of the 2.65 that the ions add to the mean, 0.40 comes from the vibration at 971 cm⁻¹ (kinetic energy 76% B and 24% O), 0.30 from that at 909 cm⁻¹ (50% B and 50% O) and 0.29 from that at 925 cm⁻¹ (53% B and 47% O). The lowest vibration that adds 0.1 or more is at 205 cm⁻¹ (56% O, 31% Cu and 12% B), and adds 0.10. The polar vibrations' mean frequency, weighted by what each adds and taken over inverse squares, is 422 cm⁻¹.", "Optical vibrations at Γ, without the longitudinal shift, run from 106 to 1167 cm⁻¹, and number 123. The lowest one's kinetic energy is 71% Cu and 24% O, and the highest one's 79% B and 21% O. With the field that a long polar wave brings, the polar vibrations reach 1145 cm⁻¹ at most, so the highest frequency is still the 1167 of one that isn't polar."], "on_the_method": {"caveats": ["In PBEsol, whose gaps are usually too narrow, the least direct gap is only 0.69 eV, so the index and the figures that follow from it may be too large."]}}, "run_times": {"this_calculation": ["Our DFT code, PBEsol DFPT Γ-point phonons, permittivity and Born charges with their ground state (42 atoms, 160 k-points, 640-point k-mesh for the field's response in a reduced basis, spin-polarised): 86 min on 32 vCPUs (AMD EPYC)."]}}